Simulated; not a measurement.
{"formula": "K2CdGeBr6", "space_group": "R3", "property": "band gap", "method": {"name": "HSE06, without phonons or spin–orbit coupling, but for the values that name the coupling", "program": "dft", "known_error": "In our tests on 31 oxides and halides of Zn, Cd, Ga, In, Ge, Sn or Sb, HSE06's gap was nearly always narrower than the measured one, by 0.55 eV on average."}, "notes": ["Coordinates of k are in the reciprocal axes of the conventional cell."], "values": {"band_gap_eV": 2.46, "gap_type": "indirect", "valence_top_at": "zone-boundary point k = (0, 0.5, 1)", "conduction_bottom_at": "zone-boundary point k = (0.5, 0, 0.5)", "least_direct_gap_eV": 3.1, "least_direct_gap_at": "zone-boundary point k = (0.5, 0, 0.5)", "band_gap_with_spin_orbit_eV": 2.44}, "structure": {"cell": {"a": 7.693, "c": 18.343}, "sites": [["K", "3a", 0, 0, 0], ["K", "3a", 0, 0, 0.4998], ["Cd", "3a", 0, 0, 0.7362], ["Ge", "3a", 0, 0, 0.2362], ["Br", "9b", 0.0874, 0.3354, 0.8162], ["Br", "9b", 0.0891, 0.7516, 0.3162]], "relaxed_in": "r²SCAN+rVV10", "starting_structure": "a calculated one from the Alexandria database"}, "ground_state": {"method": "r²SCAN+rVV10", "program": "dft", "energy_above_hull_meV_per_atom": 45, "band_gap_eV": 2.01, "magnetic_order": "none"}, "notes_on_the_results": {"notes": ["The gap with spin–orbit coupling is HSE06's, less the 0.02 eV that the coupling takes from the gap in r²SCAN on this structure."]}, "run_times": {"this_property": ["HSE06 single point with band energies (10 atoms, 3×3×3 k-mesh, bands at 3 k-points): 23 s on 16 vCPUs (Intel Xeon).", "r²SCAN single point, 2 runs (10 atoms): 8 s (3×3×3 k-mesh) and 23 s (5×5×5 k-mesh) on 4 vCPUs (Intel Xeon).", "r²SCAN single point with band energies, 2 runs (10 atoms, 3×3×3 k-mesh): 9 s (bands at 14 k-points) and 16 s (bands at 42 k-points) on 4 vCPUs (Intel Xeon).", "r²SCAN+SOC single point with band energies (10 atoms, 3×3×3 k-mesh, with a search for the band edges over many further k-points): 34 s on 16 vCPUs (Intel Xeon).", "Together these used 19 vCPU-minutes.", "Of these, the runs added for a study of the band edges with spin–orbit coupling (methods run: r²SCAN, r²SCAN+SOC) used 13 vCPU-minutes.", "A calculation may also rest on runs that weren't added for it."]}}